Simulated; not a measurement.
{"material": "amorphous As₃₅Se₄₅S₂₀", "family": "infrared chalcogenide glasses", "design": {"base": "Se", "second": "As", "second_percent": 35, "third": "S", "third_percent": 20, "fourth": null, "fourth_percent": 0}, "nominal_atomic_percent": {"As": 35.0, "S": 20.0, "Se": 45.0}, "method": "One cell of this glass, which learned potentials quenched from the melt and DFT then relaxed. One cell's values scatter about the glass's. The melts were cooled under a load, which was chosen to bring six trial glasses near their measured densities. So fast a quench leaves more disorder than a real glass has, and the composition may really crystallise or unmix. VASP then calculated the cells in r²SCAN+rVV10 at one k-point, without spin. A cell counts as relaxed if no force is over 0.15 eV/Å. A learned potential proposes how the ions follow a strain or a field, and directions in which it slides are pinned. That can leave one cell's modulus a fifth too high. The moduli are Voigt's averages, an upper bound. Neighbours are counted within 0.4 Å of the sum of their covalent radii but not across four-membered rings, and their means are over the atoms. The mean bond length averages each kind of bond's median. The formation energy is from the elements' crystals and molecules, whose runs had their own cutoff and k-meshes, with no correction. The electrons' responses are plain r²SCAN's. The spectrum is of independent electrons on a finer mesh, with the empty bands raised by HSE06's shift. Tauc's line is fitted where α is 100,000 to 400,000 per cm. The index is at 1550 nm, from that spectrum alone. The index leaves out the defects' absorption, below the Tauc gap or under 0.25 eV in r²SCAN. A nearly gapless cell's index can be a fifth from the others'.", "check_against_measurements": {"summary": "Against measurements on chalcogenide films and glasses, this method's mean error, and its root-mean-square error in a change, were: density 3% low and 4% (32 cases, and 1 with no value); Young's modulus 14% low and 20% (32 cases); index 7% high and 11% (18 cases); dielectric constant κ 4% high and 24% (8 cases, and 2 with no value); Tauc gap 22% low and 29% (27 cases). Over amorphous materials of all sorts, they were 1% high and 2% for 50 bond lengths, and 1% high and 13% for 53 coordination numbers. Between like materials the Tauc gap did no better than predicting no change. There were too few cases to judge dielectric constant κ. No formation energy or thermal conductivity was compared.", "properties": {"density": {"bar": "met", "least_change_taken_as_resolved": "10%"}, "Young's modulus": {"bar": "missed, with an error in a change of 20%, against a bar of 13% and 44% for predicting no change", "least_change_taken_as_resolved": "22%"}, "refractive index": {"bar": "missed, with an error in a change of 11%, against a bar of 3.5% and 22% for predicting no change", "least_change_taken_as_resolved": "13%"}, "mean bond length": {"bar": "missed, with an error in a change of 2.7% among films, against a bar of 2% and 22% for predicting no change", "least_change_taken_as_resolved": "4%"}, "mean coordination number": {"bar": "missed, with an error in a change of 13% (15% among films), against a bar of 10% and 69% for predicting no change", "least_change_taken_as_resolved": "17%"}}, "failed": {"Tauc gap, between like materials": "an error in a change of 29%, against a bar of 9% and 24% for predicting no change"}}, "atoms_in_the_cell": {"As": 36, "S": 20, "Se": 46}, "density_g_per_cm3": 4.032, "youngs_modulus_gpa": 15.254, "mean_coordination": 2.353, "mean_bond_length_angstrom": 2.374, "formation_energy_ev_per_atom": -0.017, "bulk_modulus_gpa": 12.271, "shear_modulus_gpa": 5.899, "failures": [], "structure_from_the_learned_potential": {"cubic_cell_side_angstrom": 14.204, "positions_angstrom": {"As": [[2.989, 12.407, 0.564], [14.027, 3.237, 11.824], [8.318, 9.675, 1.133], [1.254, 11.434, 6.995], [1.947, 8.729, 4.548], [9.157, 6.488, 2.516], [5.792, 1.303, 6.551], [11.335, 0.778, 8.151], [0.821, 13.939, 4.684], [0.345, 8.717, 2.545], [2.66, 7.709, 11.418], [3.016, 0.598, 12.563], [10.815, 1.146, 0.69], [3.777, 9.373, 1.751], [13.012, 2.994, 3.232], [5.781, 5.287, 2.164], [4.292, 2.738, 0.798], [1.638, 10.868, 10.218], [6.581, 10.961, 5.921], [9.219, 9.743, 10.59], [3.09, 4.437, 10.044], [10.763, 7.687, 6.41], [11.656, 12.207, 13.376], [9.825, 6.544, 11.122], [12.958, 9.139, 12.307], [1.324, 5.5, 14.041], [5.932, 4.855, 7.392], [4.888, 9.242, 8.046], [9.875, 3.823, 4.893], [12.379, 10.283, 5.175], [1.559, 3.208, 4.885], [10.029, 13.197, 5.435], [13.543, 0.062, 10.636], [2.745, 6.606, 7.249], [4.743, 13.087, 3.862], [6.943, 11.816, 8.856]], "S": [[4.217, 6.39, 10.38], [5.916, 10.135, 9.921], [4.43, 11.074, 6.787], [0.048, 11.684, 8.864], [6.434, 10.002, 14.05], [5.125, 8.472, 0.142], [0.998, 6.26, 11.899], [5.022, 3.263, 2.873], [4.686, 14.104, 9.899], [1.18, 3.28, 13.628], [7.693, 0.323, 7.49], [10.832, 0.672, 4.059], [12.886, 1.403, 12.37], [7.925, 0.928, 9.386], [13.648, 2.494, 5.367], [6.861, 3.261, 6.088], [11.564, 4.684, 3.671], [1.631, 4.996, 8.378], [12.032, 5.934, 7.135], [9.087, 11.178, 8.845]], "Se": [[9.261, 1.167, 2.57], [12.132, 13.228, 6.539], [11.934, 13.33, 1.292], [8.668, 5.905, 4.837], [6.042, 11.042, 3.575], [0.041, 11.115, 2.409], [12.204, 4.697, 12.753], [7.917, 6.954, 12.547], [1.309, 8.532, 9.573], [1.85, 1.005, 10.556], [1.392, 14.12, 0.064], [12.065, 10.066, 0.194], [9.343, 0.365, 13.118], [7.469, 8.175, 2.81], [11.049, 13.761, 10.101], [4.952, 3.313, 8.989], [9.243, 12.223, 13.404], [13.496, 1.6, 8.771], [6.623, 0.286, 4.523], [3.884, 12.534, 12.526], [1.879, 11.951, 3.663], [10.62, 4.258, 7.215], [0.725, 4.456, 2.97], [9.397, 4.253, 10.399], [3.873, 7.712, 3.506], [10.208, 11.072, 4.354], [11.602, 10.304, 10.674], [9.502, 8.124, 13.889], [4.939, 13.599, 1.522], [0.943, 6.834, 5.667], [11.838, 8.105, 4.227], [8.0, 4.645, 1.478], [2.345, 1.28, 3.614], [9.029, 3.467, 12.566], [4.655, 5.007, 0.035], [1.812, 8.521, 0.665], [6.697, 8.635, 6.528], [9.073, 7.72, 9.19], [12.096, 9.426, 7.412], [4.165, 5.253, 5.812], [6.319, 1.654, 14.044], [0.45, 10.882, 12.332], [13.154, 5.776, 0.414], [6.733, 2.881, 12.125], [6.633, 13.668, 10.618], [2.001, 13.702, 6.741]]}}, "structure_relaxed_by_dft": {"cubic_cell_side_angstrom": 14.213, "positions_angstrom": {"As": [[3.017, 12.439, 0.592], [13.984, 3.381, 11.96], [8.647, 9.528, 0.54], [0.841, 11.286, 6.802], [2.506, 8.847, 4.317], [9.279, 6.515, 2.407], [5.914, 1.133, 6.697], [11.182, 0.831, 8.348], [0.778, 14.153, 4.302], [0.747, 8.856, 2.445], [2.655, 7.797, 11.426], [3.11, 0.581, 12.492], [10.842, 1.272, 0.697], [4.353, 9.078, 1.482], [12.873, 3.069, 3.23], [6.01, 5.242, 1.965], [4.51, 2.596, 0.821], [1.392, 10.784, 10.271], [6.149, 11.016, 6.172], [8.954, 9.436, 10.484], [2.813, 4.561, 10.042], [10.774, 7.727, 6.205], [11.358, 12.24, 13.624], [10.365, 6.434, 10.601], [12.673, 9.097, 12.515], [1.406, 5.646, 14.142], [5.696, 4.716, 7.532], [4.613, 9.235, 8.327], [9.67, 3.873, 4.784], [12.499, 10.451, 5.441], [1.258, 3.363, 5.293], [9.908, 13.226, 5.273], [13.645, 0.189, 10.67], [2.939, 6.594, 7.128], [4.788, 13.245, 3.85], [6.767, 11.814, 9.077]], "S": [[4.133, 6.378, 10.45], [5.711, 10.135, 10.148], [4.03, 11.072, 7.102], [14.042, 11.564, 8.787], [6.725, 9.525, 13.483], [5.499, 7.995, 14.024], [0.939, 6.464, 12.046], [5.467, 3.205, 2.792], [4.676, 14.179, 10.024], [1.244, 3.438, 13.675], [7.774, 0.103, 7.629], [10.625, 0.832, 4.044], [12.994, 1.447, 12.479], [7.936, 0.885, 9.474], [13.422, 2.331, 5.343], [6.999, 3.145, 6.603], [11.444, 4.792, 3.749], [1.505, 5.296, 8.317], [11.921, 5.903, 6.977], [8.87, 11.059, 8.884]], "Se": [[9.145, 1.237, 2.448], [11.916, 13.411, 6.547], [12.052, 13.52, 1.341], [8.264, 5.845, 4.525], [5.756, 11.009, 3.811], [0.129, 11.179, 2.632], [12.206, 4.865, 12.991], [8.65, 6.647, 12.286], [1.225, 8.478, 9.563], [1.88, 1.15, 10.536], [1.453, 14.142, 0.043], [12.074, 10.122, 0.452], [9.532, 0.329, 13.086], [7.809, 8.458, 2.504], [11.131, 13.612, 10.145], [4.545, 3.208, 9.036], [8.977, 12.392, 13.982], [13.351, 1.788, 8.876], [6.713, 0.33, 4.568], [3.875, 12.464, 12.547], [2.067, 12.153, 3.732], [10.281, 4.469, 7.153], [0.63, 4.475, 3.216], [10.036, 3.947, 10.328], [4.07, 7.388, 3.193], [10.513, 11.192, 4.206], [11.284, 10.198, 10.862], [10.058, 7.702, 13.839], [5.084, 13.594, 1.503], [1.197, 7.254, 5.6], [12.313, 8.293, 4.344], [8.187, 4.89, 1.011], [2.627, 1.471, 4.472], [9.328, 3.374, 12.458], [4.749, 4.829, 14.138], [2.142, 8.907, 0.497], [6.334, 8.666, 6.668], [9.012, 7.533, 8.918], [11.76, 9.497, 7.515], [4.096, 4.976, 5.723], [6.458, 1.558, 13.855], [0.114, 10.903, 12.298], [13.265, 5.812, 0.652], [6.971, 2.908, 12.024], [6.603, 13.724, 10.801], [0.754, 13.603, 6.694]]}}, "run_times": ["melt and quench on a learned NEP in LAMMPS, and an anneal on PET-MAD-S 1.6, 6 runs (98 to 102 atoms): 1,254 to 1,806 s each on 4 vCPUs (AMD EPYC).", "r²SCAN+rVV10 relaxation in VASP, 6 runs (98 to 102 atoms): 497 to 2,151 s each on 16 vCPUs (AMD EPYC).", "r²SCAN response to a field in VASP, 4 runs (98 to 102 atoms): 1,956 to 2,791 s each on 16 vCPUs (AMD EPYC).", "r²SCAN+rVV10 force constants in VASP, 4 runs (98 to 102 atoms): 728 to 1,399 s each on 16 vCPUs (AMD EPYC).", "r²SCAN+rVV10 elastic constants in VASP, 6 runs (98 to 102 atoms): 788 to 1,705 s each on 16 vCPUs (AMD EPYC, Intel Xeon).", "HSE06 levels in VASP, 4 runs (98 to 102 atoms): 197 to 268 s each on 16 vCPUs (AMD EPYC).", "r²SCAN optical spectrum in VASP, 4 runs (98 to 102 atoms): 378 to 904 s each on 16 vCPUs (AMD EPYC, Intel Xeon)."]}